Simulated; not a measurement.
{"material": "amorphous SiO₂/largely crystalline HfO₂ with an oxide layer of 75% Ba and 25% V", "family": "dipole layers between amorphous silica and largely crystalline hafnia", "design": {"dopant": "V", "codopant": "Ba", "share": 75}, "added_cations_1e14_per_cm2": {"Ba": 5.44, "V": 1.81}, "method": "Learned potentials made this structure. NEP89 quenched the two films, and PET-MAD relaxed them, and then, with every mass set to 25 u, melted the middle of the stack at 5000 K, held it at 3200 K for 4.5 ps, cooled it to 1400 K in 9 ps and then to 100 K, and relaxed it. r²SCAN at 500 eV (PAW, Γ point, dipole correction) then relaxed it for up to 12 steps, towards 0.12 eV/Å. Atoms tagged 0 stayed where the potentials put them, and those tagged 2 moved as one body. The undoped stacks' and crystalline oxides' values were calculated beforehand in the DFT code, with the same PAW files. A threshold shift is the vacuum step of a blank, which is the same stack with a layer of HfO₂, less this stack's.", "check_against_measurements": "This method missed its check: for six elements, differences between mean shifts were 0.32 V off, where 0.25 was allowed and predicting no change gives 0.44. That supports a large change's direction, and not its size. The other quantities are unchecked. No measured shift was compared for Ba. No measured shift was compared for V.", "limits": "There is no silicon channel, gate metal or fixed charge, and the layer was put at the interface by hand. The potentials have no explicit long-range electrostatics. PET-MAD's energies favour large dipoles more than r²SCAN's do, so it probably exaggerates differences between layers. The slab's free faces can set its gap. The melt's height is fixed by an assumed volume for each oxide, which the added thickness mostly repeats.", "note": "This is one small glass. Its step scatters from glass to glass by 0.6 to 1.2 V, depending on the layer, so only the mean of many is a prediction. A state's shares are as the DFT code divides it among the atoms, and another division would give other shares.", "zero_of_the_shifts": "The blank only adds HfO₂ to HfO₂, which should shift nothing, yet its vacuum step lies 0.26 ± 0.05 V from that of the stack with no layer, for an unknown cause. So the zero of these shifts is unsure by about that much, and those from the blank were mostly more negative than the measured ones.", "threshold_shift_of_all_cells_V": {"mean": -1.229, "standard_error": 0.091, "cells": 128, "mean_from_the_stack_with_no_layer": -0.965}, "r2SCAN": {"vacuum_step_hafnia_less_silica_eV": -0.607, "slab_gap_eV": 2.754, "highest_filled_state_shares": {"O": 0.91, "Si": 0.0, "Hf": 0.02, "Ba": 0.06, "V": 0.0}, "lowest_empty_state_shares": {"O": 0.28, "Si": 0.01, "Hf": 0.0, "Ba": 0.01, "V": 0.7}, "threshold_shift_V": -0.277, "largest_force_left_eV_per_angstrom": 0.118, "dopants": {"Ba": {"effective_coordination_number": 5.68, "oxygen_bond_angstrom": 2.74, "share_of_its_oxygens_on_Si": 0.21, "share_of_its_oxygens_on_Hf": 0.66}, "V": {"effective_coordination_number": 3.57, "oxygen_bond_angstrom": 1.703, "share_of_its_oxygens_on_Si": 0.29, "share_of_its_oxygens_on_Hf": 0.0}}, "Si_O_Si_bridges": 46, "oxygens_on_one_Si": 4, "O_O_bonds": 0}, "structure_from_the_learned_potentials": {"cell_angstrom": [10.5, 10.5, 30.0], "elements": "O Si O O O O Si O O O Si O O Si O O Si Si Si O O Si O O O Si Si O Si O O O Si O O Si Si O O Si O Si O Si O O O O Si Si O O Si O O Si O O Si O O O O O O O Si O O O Si O O O Hf O O O O O Hf O O Hf O O Hf O O O Hf O O O Hf O O O Hf O Hf O O O O O O O O O O O Hf O O Hf Hf Hf O O Hf O O Hf Hf Hf Hf Hf Hf Hf O O O Hf Hf Hf O O O O O O Hf O O Ba O O O V Ba Ba O O O Ba O O V O Ba Ba O", "tags": "0100100010110011011101001011001101001001100010000001001000010111011011111122122211121122122121122121112221121222221121222221212221111111211112121111111111111111111", "positions_angstrom": [[7.891, 5.193, 6.488], [9.286, 1.749, 10.63], [6.822, 0.282, 8.217], [1.609, 0.13, 8.168], [2.078, 1.042, 10.317], [0.536, 1.276, 6.046], [8.693, 3.921, 7.152], [8.406, 7.182, 8.189], [3.107, 9.482, 11.762], [0.491, 7.145, 8.081], [9.045, 4.637, 10.25], [7.806, 1.775, 10.017], [2.058, 3.404, 5.538], [9.74, 7.282, 9.128], [9.88, 6.023, 10.192], [6.88, 9.068, 10.278], [4.563, 2.6, 8.426], [3.918, 8.068, 11.646], [2.333, 5.49, 11.718], [7.637, 5.099, 10.89], [5.439, 8.671, 7.921], [9.63, 9.282, 11.677], [3.94, 5.146, 5.399], [1.858, 6.798, 5.808], [2.496, 5.64, 10.087], [4.308, 0.776, 6.098], [6.066, 4.924, 11.172], [0.154, 8.856, 12.798], [6.03, 9.64, 9.071], [7.02, 7.79, 6.015], [6.88, 0.846, 15.17], [3.928, 1.454, 11.983], [7.302, 1.797, 8.484], [9.77, 8.593, 10.146], [4.41, 7.724, 5.653], [0.564, 7.515, 6.485], [6.668, 9.236, 11.9], [9.622, 7.086, 5.857], [4.414, 2.258, 5.349], [4.124, 2.952, 11.39], [9.503, 0.456, 11.577], [1.221, 1.483, 8.97], [6.127, 2.892, 8.524], [3.434, 6.524, 6.135], [5.693, 3.356, 11.376], [3.928, 3.719, 7.472], [5.436, 10.142, 5.74], [4.317, 1.161, 7.689], [8.194, 6.815, 6.608], [3.628, 3.622, 5.883], [8.135, 2.38, 7.2], [3.191, 6.802, 12.366], [0.884, 2.815, 6.467], [3.536, 6.479, 7.745], [10.18, 1.535, 9.315], [1.424, 10.497, 6.546], [8.848, 4.271, 8.712], [2.868, 0.084, 5.81], [5.616, 8.594, 6.304], [9.579, 3.318, 11.096], [0.703, 9.109, 6.227], [5.414, 8.26, 12.29], [0.977, 5.43, 12.506], [4.727, 10.406, 9.907], [10.112, 3.799, 6.378], [3.787, 2.807, 9.806], [3.798, 6.304, 9.351], [1.507, 2.741, 7.983], [5.148, 5.52, 9.945], [8.159, 8.741, 12.329], [3.455, 0.314, 10.878], [3.984, 7.764, 10.047], [1.127, 5.977, 19.027], [4.651, 8.778, 19.177], [10.115, 0.676, 23.122], [8.368, 10.06, 22.835], [10.197, 0.776, 21.005], [6.616, 9.738, 24.646], [8.366, 7.336, 22.643], [8.363, 2.086, 22.635], [1.646, 2.284, 17.215], [0.548, 1.708, 15.743], [10.251, 3.348, 20.726], [4.865, 8.59, 24.224], [9.976, 6.096, 20.994], [8.461, 0.611, 18.98], [1.364, 8.592, 24.227], [1.364, 4.813, 22.837], [2.812, 0.538, 17.252], [4.864, 10.061, 22.832], [8.364, 3.337, 24.221], [6.828, 0.993, 20.983], [8.366, 4.811, 22.835], [2.614, 3.478, 19.585], [8.19, 7.359, 20.371], [3.116, 2.045, 24.591], [3.12, 7.296, 24.6], [2.792, 3.884, 16.874], [6.615, 5.925, 23.126], [2.993, 0.85, 20.86], [10.281, 10.034, 19.108], [1.724, 9.032, 19.488], [4.863, 4.813, 22.836], [6.612, 7.297, 24.594], [6.614, 2.045, 24.589], [3.058, 6.579, 20.963], [7.664, 7.577, 15.711], [4.861, 7.337, 22.64], [9.881, 8.544, 20.389], [4.863, 2.086, 22.635], [10.111, 2.044, 24.594], [1.364, 10.062, 22.834], [3.114, 0.676, 23.12], [1.362, 7.339, 22.645], [10.116, 9.306, 17.275], [8.592, 1.998, 20.522], [8.366, 8.589, 24.226], [9.866, 4.685, 19.248], [3.114, 9.738, 24.647], [1.361, 2.089, 22.637], [4.863, 3.337, 24.221], [10.116, 9.736, 24.65], [10.112, 7.294, 24.603], [1.165, 7.349, 20.505], [10.114, 5.927, 23.129], [1.451, 2.236, 20.57], [1.363, 3.34, 24.223], [6.617, 0.674, 23.119], [3.114, 5.928, 23.128], [6.594, 10.058, 19.497], [4.732, 5.738, 19.054], [0.083, 3.584, 17.781], [5.15, 0.79, 18.858], [2.934, 5.353, 18.258], [4.966, 7.187, 20.459], [3.324, 10.382, 19.045], [6.614, 4.486, 24.649], [6.637, 6.047, 20.969], [10.342, 6.749, 15.757], [7.45, 4.291, 14.754], [8.099, 3.476, 19.287], [10.114, 4.485, 24.651], [9.059, 7.564, 17.005], [3.113, 4.486, 24.651], [4.98, 5.303, 15.208], [8.555, 2.423, 16.501], [6.383, 0.188, 12.537], [3.227, 4.112, 12.081], [5.248, 2.733, 14.076], [5.67, 0.921, 14.062], [1.236, 9.845, 15.02], [9.034, 6.484, 13.591], [4.504, 10.396, 14.601], [6.59, 8.615, 20.902], [1.012, 1.182, 18.894], [2.021, 5.441, 14.961], [8.742, 6.254, 18.616], [3.038, 6.727, 16.91], [5.884, 4.398, 14.181], [7.675, 8.535, 18.612], [5.261, 7.895, 16.281], [5.203, 3.185, 20.181], [5.909, 5.486, 12.694]]}, "structure_after_r2SCAN": {"cell_angstrom": [10.5, 10.5, 30.0], "elements": "O Si O O O O Si O O O Si O O Si O O Si Si Si O O Si O O O Si Si O Si O O O Si O O Si Si O O Si O Si O Si O O O O Si Si O O Si O O Si O O Si O O O O O O O Si O O O Si O O O Hf O O O O O Hf O O Hf O O Hf O O O Hf O O O Hf O O O Hf O Hf O O O O O O O O O O O Hf O O Hf Hf Hf O O Hf O O Hf Hf Hf Hf Hf Hf Hf O O O Hf Hf Hf O O O O O O Hf O O Ba O O O V Ba Ba O O O Ba O O V O Ba Ba O", "tags": "0100100010110011011101001011001101001001100010000001001000010111011011111122122211121122122121122121112221121222221121222221212221111111211112121111111111111111111", "positions_angstrom": [[7.891, 5.193, 6.488], [9.29, 1.764, 10.627], [6.822, 0.282, 8.217], [1.609, 0.13, 8.168], [2.094, 1.034, 10.311], [0.536, 1.276, 6.046], [8.693, 3.921, 7.152], [8.406, 7.182, 8.189], [3.156, 9.476, 11.77], [0.491, 7.145, 8.081], [9.042, 4.642, 10.246], [7.813, 1.784, 10.01], [2.058, 3.404, 5.538], [9.74, 7.282, 9.128], [9.873, 6.037, 10.198], [6.911, 9.017, 10.221], [4.563, 2.6, 8.426], [3.962, 8.06, 11.61], [2.39, 5.469, 11.662], [7.641, 5.115, 10.878], [5.439, 8.671, 7.921], [9.681, 9.298, 11.606], [3.94, 5.146, 5.399], [1.858, 6.798, 5.808], [2.532, 5.609, 10.04], [4.308, 0.776, 6.098], [6.081, 4.925, 11.204], [0.271, 8.837, 12.632], [6.03, 9.64, 9.071], [7.02, 7.79, 6.015], [7.169, 0.571, 15.109], [3.954, 1.453, 11.973], [7.302, 1.797, 8.484], [9.779, 8.631, 10.066], [4.41, 7.724, 5.653], [0.564, 7.515, 6.485], [6.741, 9.192, 11.841], [9.622, 7.086, 5.857], [4.414, 2.258, 5.349], [4.165, 2.942, 11.383], [9.514, 0.467, 11.559], [1.221, 1.483, 8.97], [6.127, 2.892, 8.524], [3.434, 6.524, 6.135], [5.731, 3.344, 11.362], [3.928, 3.719, 7.472], [5.436, 10.142, 5.74], [4.317, 1.161, 7.689], [8.194, 6.815, 6.608], [3.628, 3.622, 5.883], [8.135, 2.38, 7.2], [3.228, 6.792, 12.318], [0.884, 2.815, 6.467], [3.536, 6.479, 7.745], [10.183, 1.552, 9.308], [1.424, 10.497, 6.546], [8.848, 4.271, 8.712], [2.868, 0.084, 5.81], [5.616, 8.594, 6.304], [9.578, 3.329, 11.093], [0.703, 9.109, 6.227], [5.472, 8.227, 12.226], [1.016, 5.376, 12.397], [4.749, 10.402, 9.912], [10.112, 3.799, 6.378], [3.798, 2.808, 9.806], [3.828, 6.304, 9.337], [1.507, 2.741, 7.983], [5.17, 5.54, 9.974], [8.234, 8.709, 12.252], [3.476, 0.317, 10.878], [3.98, 7.776, 10.01], [1.638, 6.006, 18.559], [5.149, 8.873, 18.748], [10.632, 0.75, 22.647], [8.884, 10.134, 22.36], [10.719, 0.847, 20.532], [7.132, 9.812, 24.172], [8.883, 7.41, 22.168], [8.879, 2.161, 22.161], [2.172, 2.237, 16.704], [1.079, 1.682, 15.24], [10.777, 3.42, 20.194], [5.381, 8.665, 23.749], [10.48, 6.156, 20.513], [8.978, 0.654, 18.533], [1.88, 8.666, 23.753], [1.88, 4.888, 22.363], [3.297, 0.519, 16.807], [5.381, 10.135, 22.358], [8.88, 3.412, 23.747], [7.341, 1.08, 20.51], [8.882, 4.886, 22.361], [3.208, 3.653, 19.313], [8.696, 7.414, 19.929], [3.632, 2.119, 24.116], [3.636, 7.37, 24.125], [3.351, 3.835, 16.547], [7.131, 5.999, 22.652], [3.498, 0.922, 20.41], [10.852, 10.116, 18.697], [2.235, 9.093, 19.032], [5.379, 4.887, 22.361], [7.128, 7.371, 24.12], [7.13, 2.12, 24.114], [3.575, 6.644, 20.462], [8.022, 7.582, 15.343], [5.377, 7.412, 22.165], [10.386, 8.597, 19.898], [5.379, 2.161, 22.161], [10.628, 2.118, 24.12], [1.88, 10.136, 22.36], [3.631, 0.75, 22.646], [1.878, 7.414, 22.17], [10.533, 9.448, 16.86], [9.118, 2.06, 20.046], [8.882, 8.664, 23.751], [10.369, 4.734, 18.711], [3.63, 9.812, 24.173], [1.878, 2.163, 22.163], [5.38, 3.412, 23.746], [10.633, 9.811, 24.176], [10.628, 7.369, 24.129], [1.667, 7.382, 20.026], [10.63, 6.002, 22.654], [2.005, 2.359, 20.128], [1.879, 3.414, 23.749], [7.133, 0.748, 22.645], [3.63, 6.002, 22.653], [7.089, 10.142, 19.048], [5.286, 5.915, 18.52], [0.608, 3.655, 17.216], [5.648, 0.883, 18.405], [3.476, 5.362, 17.861], [5.485, 7.277, 20.003], [3.838, 10.46, 18.615], [7.13, 4.56, 24.174], [7.143, 6.108, 20.498], [10.724, 6.907, 15.405], [7.946, 4.038, 14.293], [8.619, 3.509, 18.776], [10.63, 4.559, 24.177], [9.419, 7.715, 16.627], [3.629, 4.56, 24.176], [5.764, 5.039, 15.428], [9.088, 2.212, 16.075], [6.495, 0.163, 12.44], [3.284, 4.112, 12.068], [5.551, 2.581, 14.101], [5.921, 0.787, 14.062], [1.709, 9.657, 14.701], [9.237, 6.453, 13.342], [4.736, 10.236, 14.506], [7.106, 8.703, 20.462], [1.559, 1.297, 18.446], [2.047, 5.298, 14.825], [9.234, 6.325, 18.173], [3.422, 6.676, 16.437], [6.289, 4.225, 14.139], [8.091, 8.574, 18.161], [5.659, 7.844, 16.095], [5.796, 3.294, 19.719], [5.946, 5.425, 12.748]]}, "run_times": ["melt and quench of 2 cells with the learned potential PET-MAD, 64 runs (163 atoms): 2,195 to 5,053 s each on 4 vCPUs (AMD EPYC, Intel Xeon).", "r²SCAN relaxation, 128 runs (163 atoms): 127 to 901 s each on 16 vCPUs (AMD EPYC, Intel Xeon).", "HSE06 single point, 4 runs (163 atoms): 440 to 866 s each on 16 vCPUs (AMD EPYC, Intel Xeon)."]}